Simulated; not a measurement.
{"formula": "LaNbO4", "space_group": "C2/c", "property": "relaxed structure and formation energy", "method": {"name": "r²SCAN", "program": "dft", "known_error": "On oxides and halides in our tests, it missed measured formation enthalpies by 0.07 eV per atom and volumes by 1% on average. Its competing phases and elements may have used one too. Put on one zero, their energies agreed within 0.13 meV per atom in nine of ten, but about one magnetic run in fifty ended in another state."}, "notes": ["A learned potential took the relaxation's first steps, and DFT finished it. No distortion of lower symmetry was looked for, except any that an order of spins or orbitals brings, so the crystal may be unstable against one.", "The hull is built from a list of measured and predicted phases of these elements, in the same method. Most of those were relaxed by a learned potential and then loosely by DFT, which in a few left the potential's cell as it was.", "In our tests the cohesive energies of 22 transition metals missed by 0.4 eV per atom on average, and a compound carries its elements' errors in proportion.", "A label such as O1 counts that element's sites, in the structure's order.", "The formation energy is relative to double hcp La, bcc Nb and O₂ molecules.", "In a wide-gap oxide of Ti, V, Nb, Ta, Mo or W, the gap in r²SCAN is typically 0 to 15% below the measured edge of absorption, by our tests."], "values": {"formation_energy_eV_per_atom": -3.425, "energy_above_hull_meV_per_atom": 0, "cohesive_energy_eV_per_atom": 7.05, "band_gap_eV": 4.32, "gap_is_direct": false, "least_direct_gap_eV": 4.4, "density_g_per_cm3": 5.85, "volume_Å3_per_atom": 13.99, "magnetic_order": "none", "dimensions_of_bonding": 3, "is_polar": false, "nearest_neighbours_Å": {"Nb–O": 1.85, "La–O": 2.47}, "neighbours": {"La": "8 O at 2.47 to 2.54 Å [LaO₈ triangular dodecahedron]", "Nb": "6 O (2 at 1.85, 2 at 1.91 and 2 at 2.60 Å) [NbO₄ tetrahedron, angles 102 to 127°]", "O1": "1 Nb at 1.85 Å and 2 La at 2.47 and 2.53 Å", "O2": "2 Nb at 1.91 and 2.60 Å and 2 La at 2.50 and 2.54 Å"}, "shortest_distances_of_other_pairs_Å": {"Nb–Nb": 3.6, "La–Nb": 3.71, "La–La": 3.95}, "lowest_mixture_of_other_formulas": [{"formula": "LaNb3O9", "space_group": "P2_1/m", "share_of_atoms": 0.542, "formation_energy_eV_per_atom": -3.14, "structure_is_from": "Alexandria"}, {"formula": "La3NbO7", "space_group": "Pnma", "share_of_atoms": 0.458, "formation_energy_eV_per_atom": -3.578, "structure_is_from": "the Materials Project"}], "energy_above_that_mixture_meV_per_atom": -84}, "measured": ["Measured at an unlisted temperature: a = 7.358 Å, b = 11.542 Å, c = 5.216 Å and β = 130.93° (Physica Status Solidi, Sectio A: Applied Research 50, 695, 1978; COD 1525401). The relaxed volume is 0.3% larger. In the measured cell, the relaxed fractional coordinates put every atom within 0.05 Å of its measured place.", "The measured optical gap is 4.35 eV, from a fit that allows for excitons, at an unstated temperature, by diffuse reflectance, on a powder, taken here to be of the form with space group C2/c (Garg et al., arXiv:2401.13477, 2024).", "The measured bulk modulus is 111 GPa, by compression to 3.3 GPa (quoted by Garg et al., arXiv:1912.07268, 2019).", "The measured linear thermal expansion is 16 × 10⁻⁶/K, a mean up to the transition to the tetragonal structure, from 323 to 773 K, by dilatometry, on a polycrystal (Dzierzgowski et al., Materials, 2022). Expansion usually quickens as a crystal warms, so a value that takes in higher temperatures tends to lie above the one at 300 K.", "The measured highest Raman-active phonon that isn't an LO mode is 803 cm⁻¹, at room temperature, by Raman spectroscopy, on a polycrystal (Kumar et al., arXiv:2307.00454, 2023).", "The measured static permittivity is 19.3, by microwave dielectric measurement, on a polycrystal (quoted by Zhou et al., Inorganic Chemistry Frontiers, 2021).", "The measured quadrupole coupling of its La atoms is 36 MHz, for ¹³⁹La, by nuclear magnetic resonance, on a powder (Spencer Noakes, thesis, 2013).", "The measured asymmetry of the field gradient of its La atoms is 0.44, by nuclear magnetic resonance, on a powder (Spencer Noakes, thesis, 2013).", "Measured: band gap 4.35 eV (monoclinic fergusonite, powder, UV-vis diffuse reflectance).", "Measured: density 5.906 g/cm³ (monoclinic, powder, X-ray density, XRD unit cell).", "Measured: volume 13.95 Å³/atom (diffraction)."], "structure": {"cell": {"a": 7.401, "b": 11.563, "c": 5.241, "beta": 131.53}, "sites": [["La", "4e", 0, 0.1287, 0.25], ["Nb", "4e", 0, 0.6069, 0.25], ["O", "8f", 0.1497, 0.2949, 0.6602], ["O", "8f", 0.2386, 0.4665, 0.179]], "relaxed_in": "r²SCAN", "before_relaxation": {"source": "a measured one from the Crystallography Open Database", "space_group": "C2/c", "cell": {"a": 7.358, "b": 11.542, "c": 5.216, "beta": 130.93}, "sites": [["La", "4e", 0, 0.1294, 0.25], ["Nb", "4e", 0, 0.6037, 0.25], ["O", "8f", 0.1442, 0.2964, 0.6553], ["O", "8f", 0.2359, 0.4661, 0.1838]]}}, "notes_on_the_results": {"notes": ["Through its 8 O, La shares edges with 4 La and 4 Nb, and corners with 4 Nb. Through its 6 O, Nb shares edges with 4 La and 2 Nb, and corners with 4 La.", "Another structure of this formula, one from the Materials Project in space group I4_1/a, lies 1 meV per atom above the crystal, which counts as a tie, and has nearly the same volume.", "The relaxed crystal is itself among the listed phases, one from the Materials Project, and the Materials Project or the COD lists a sample in its space group.", "No moments survive from a start with parallel spins.", "The band gap is indirect, from Γ to the zone-boundary point k = (0, 1, 0). The least direct gap lies at the zone-boundary point k = (0, 1, 0). Here k is in the reciprocal axes of the conventional cell."]}, "run_times": {"relaxation_and_ground_state": ["r²SCAN single point, 2 runs (12 atoms): 10 s (60 k-points, spin-polarised) and 10 s (224 k-points) on 4 vCPUs.", "r²SCAN relaxation (12 atoms, 60 k-points, 8 steps): 10 s on 4 vCPUs (Intel Xeon 6975P-C).", "r²SCAN single point with band energies, 3 runs (12 atoms, 60 k-points): from 8 s (bands at 40 k-points) to 17 s (bands at 119 k-points) on 4 vCPUs, summing to 34 s.", "Together these used 4.3 vCPU-minutes."]}}